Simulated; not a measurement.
{"formula": "Be2Ge2AsP3", "space_group": "C2", "property": "point defect", "of": {"defect": "P on As's site"}, "method": {"name": "HSE06 supercell at one k-point, with the atoms held where r²SCAN left them after a search in PBEsol, and corrected for its size", "program": "VASP 6.6.1, with our DFT code for the band gap and the permittivities, and pydefect 0.10.1 for the correction", "known_error": "This sort of defect wasn't checked systematically, but donors' levels deeper than 0.1 eV were 0.3 eV from measured ones on average, and anion vacancies' 0.5 eV."}, "notes": ["Charges from +2 to −2 were calculated, in a supercell of 48 atoms whose images lie 9.8 Å apart. There, at one mean-value k-point, away from Γ, VASP relaxed 15 defect structures with PBEsol, and then, with r²SCAN, the best at each charge that the defect held. A relaxation stops, often at its first step in the second functional, once it is predicted to gain under 4 meV more in the first or 8 meV in the second, and that gain is counted. One that runs out of steps may have up to 50 meV left. The size correction (after Kumagai and Oba) uses a static permittivity of 11.0 to 11.3 by axis.", "VASP then ran HSE06 on one of the defect's structures and on the perfect cell, with the atoms held. Those are the states that were stable in r²SCAN or might become so, and the hybrid hasn't tested any other charge. The valence-band top is the perfect cell's highest level, moved by r²SCAN's step from its k-point to the true top, and the gap of 1.5 eV is HSE06's by our DFT code.", "An electron that might trap itself beside it wasn't sought. Only the nearest neighbours are listed, so longer bonds may be left out."], "structure": {"cell": {"a": 11.739, "b": 5.235, "c": 5.241, "beta": 116.47}, "sites": [["Be", "4c", 0.1283, 0, 0.87], ["Ge", "4c", 0.1265, 0.513, 0.3815], ["As", "2a", 0, 0.2265, 0], ["P", "2b", 0, 0.7838, 0.5], ["P", "4c", 0.2499, 0.2571, 0.7739]], "relaxed_in": "r²SCAN", "starting_structure": "a calculated one from the Open Quantum Materials Database"}, "values": {"host_band_gap_eV": 1.48, "stable_charges": [0], "transition_levels": []}, "ground_state": {"method": "r²SCAN", "program": "our DFT code", "energy_above_hull_meV_per_atom": 4, "magnetic_order": "none"}, "notes_on_the_results": {"notes": ["The defect is neutral at every Fermi level, with no level found in the gap. No positive state was found to be stable in the gap. No negative state was found to be stable in the gap.", "Counting from the valence-band top, the study from r²SCAN's energies, in the same gap, has no level in the gap.", "At a charge of 0, it has 2 Be at 2.18 Å and 2 Ge at 2.34 Å, where As had 2 Be at 2.25 Å and 2 Ge at 2.41 Å.", "The remaining notes are on the crystal's structure and ground state.", "At its size, the gap in r²SCAN is typically 20 to 40% too narrow, by our tests, and can be under half the real one."]}, "run_times": {"this_property": ["Our DFT code, r²SCAN single point, 2 runs (8 atoms): 6 s (72 k-points) and 11 s (245 k-points) on 4 vCPUs (AMD EPYC).", "Our DFT code, HSE06 single point with band energies (8 atoms, 5×5×5 k-mesh, bands at 3 k-points): 60 s on 16 vCPUs (AMD EPYC).", "Our DFT code, r²SCAN single point with band energies (8 atoms, 128 k-points, bands at 4 k-points): 6 s on 4 vCPUs (AMD EPYC 9R45).", "Our DFT code, r²SCAN DFPT Γ-point phonons, permittivity and Born charges with their ground state (8 atoms, 147 k-points, 9×9×9 k-mesh for the density and further k-points of its own for the field's response): 51 s on 16 vCPUs (AMD EPYC).", "pydefect, finite-size charge corrections, 12 runs: 2 to 3 s each on 4 vCPUs (AMD EPYC), summing to 34 s.", "Its runs, timed or not, include those on the perfect crystal, and the semilocal search for the defect's structures."]}}